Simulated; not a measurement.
{"formula": "Y8RhZn2", "space_group": "C2/m", "property": "Bader charges", "method": {"name": "r²SCAN, with Bader's analysis of the density", "program": "our DFT code", "known_error": "In our tests on over 100 crystals, our DFT code's and VASP's mean charges of an element differed by 0.01 e in the median, and by about 0.3 e at most, in perchlorates, where our DFT code's match a calculation with all the electrons."}, "notes": ["Sites are numbered by element in the order of the structure's list, and are given only where an element's atoms differ by 0.05 e or more.", "A Bader charge is not an oxidation state: in a salt it's usually smaller, and in an alloy it also counts how the atoms share the space.", "Our own script averages the atoms' charges, and gives any maximum of the density on a bond between two like atoms of a non-metal or metalloid to those atoms.", "Electrons between the atoms, as in an electride, count as an atom's unless the density has a maximum there."], "caution": "The crystal's structure or ground state is in some doubt; see the notes after the results.", "values": {"mean_charges_e": {"Y": 1.05, "Rh": -3.4, "Zn": -2.5}, "charges_of_unlike_sites_e": {"Y1": 0.76, "Y2": 1.25, "Y3": 1.09, "Y4": 1.11}, "mean_basin_volumes_Å3": {"Y": 22.0, "Rh": 43.0, "Zn": 37.2}}, "structure": {"cell": {"a": 17.618, "b": 5.139, "c": 6.718, "beta": 105.05}, "sites": [["Y", "4i", 0.0879, 0, 0.4352], ["Y", "4i", 0.1596, 0, 0.9668], ["Y", "4i", 0.2987, 0, 0.6778], ["Y", "4i", 0.4704, 0, 0.2123], ["Rh", "2a", 0, 0, 0], ["Zn", "4i", 0.3106, 0, 0.2668]], "relaxed_in": "r²SCAN", "starting_structure": "a calculated one from the Alexandria database"}, "ground_state": {"method": "r²SCAN", "program": "our DFT code", "energy_above_hull_meV_per_atom": 57, "magnetic_order": "ferromagnetic", "kind_of_order_is_decided_in_this_method": false}, "notes_on_the_results": {"notes": ["The remaining notes are on the crystal's structure and ground state.", "The magnetic order is undecided, since the lowest states are too close to rank with confidence. DFT often gives a metal weak moments that the real one lacks, so this one's may not be real."]}, "run_times": {"this_property": ["Our DFT code, r²SCAN single point with Bader charges (11 atoms, 320 k-points, spin-polarised): 62 s on 16 vCPUs (AMD EPYC)."]}}